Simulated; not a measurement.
{"formula": "CaMgBiI", "space_group": "R-3m", "property": "refractive index and optical absorption", "method": {"name": "r²SCAN+rVV10 by independent particles, moved to HSE06's gap, without excitons, local fields, phonons or spin–orbit coupling", "program": "dft", "known_error": "In our tests on 54 crystals with direct gaps over 1.2 eV, it missed the refractive index measured below the gap by 3% on average, while Abbe numbers were about a quarter too high, and absorption near the edge was often only half the measured."}, "notes": ["Local fields would lower the index and the absorption most for light polarised perpendicular to its layers. In our tests on four layered semiconductors, that index less the one within the layers was 0.2 to 0.6 too high, so a large birefringence may be half the real one, and a small one many times too small or of the wrong sign. If p, d or f levels of Bi and I form a band edge, spin–orbit coupling mixes them, which can brighten a weak or forbidden transition, though not one that parity forbids, and can shrink the spread between polarisations.", "The onsets share the error of HSE06's gap. In our tests on 56 compounds of Tl, Pb or Bi, HSE06 without spin–orbit coupling missed the measured gap by 0.5 eV on average, and was usually too wide.", "Coordinates of k are in the reciprocal axes of the conventional cell.", "The remaining notes are on the crystal's structure and ground state.", "Without spin–orbit coupling, the gap in r²SCAN+rVV10 of a compound of Pb, Bi or Po can be far wider than the real one, as it is in PbTe and Bi₂Te₃.", "With spin–orbit coupling a gap in r²SCAN+rVV10 is usually too narrow, so it needn't be nearer the real one than the gap without."], "caution": "Some of these results are doubtful; see the notes after them.", "values": {"refractive_index_at_long_wavelengths": 2.67, "electronic_permittivity": 7.13, "refractive_index_at_589_nm": 3.11, "refractive_index_at_589_nm_by_polarisation": {"across c": 3.18, "along c": 2.97}, "birefringence_at_long_wavelengths": 0.058, "birefringence_at_589_nm": 0.214, "abbe_number": null, "onset_of_direct_absorption_at_1_per_μm_eV": 2.26, "onset_above_band_gap_eV": 0.37, "onset_of_direct_absorption_at_10_per_μm_eV": 2.87, "direct_absorption_at_589_nm_per_μm": 0, "efficiency_of_an_ideal_solar_cell_0.5_μm_thick_by_direct_absorption_percent": 14.0}, "structure": {"cell": {"a": 4.671, "c": 43.374}, "sites": [["Ca", "6c", 0, 0, 0.0895], ["Mg", "6c", 0, 0, 0.3109], ["Bi", "6c", 0, 0, 0.3793], ["I", "6c", 0, 0, 0.2056]], "relaxed_in": "r²SCAN+rVV10", "starting_structure": "a calculated one from the Alexandria database"}, "ground_state": {"method": "r²SCAN+rVV10", "program": "dft", "energy_above_hull_meV_per_atom": 13, "magnetic_order": "none"}, "notes_on_the_results": {"notes": ["Every transition is moved up by 0.06 eV, which makes the least direct gap 2.13 eV, as in HSE06. The band gap in HSE06 is 1.89 eV, and without phonons nothing is absorbed between the two.", "The transition across r²SCAN+rVV10's least direct gap, at a point near k = (0, 0, 0.61), is weak: its Kane energy 2|p|²/m is 0.18 eV, as a mean over polarisations (0.27 across c and 0.00 along c). That is summed over the 2 transitions within about 0.03 eV of the lowest. The first transition at that point whose mean Kane energy is 1 eV or more lies 0.20 eV higher.", "Some polarisation reaches 1 per μm at 2.24 eV, and at 2.72 eV all of them do, a spread of 0.48 eV. By axis, it is first reached at 2.24 eV across c and 2.72 eV along c.", "Up to 9 eV, the mean ε₂, smoothed by 0.1 eV, has peaks of 15 at 3.4 eV and 13 at 4.5 eV.", "The mean index rises by 0.5439 from 656 to 486 nm, for an Abbe number of 3.9, which doesn't count, since the crystal absorbs at or near those wavelengths.", "Sunlight (AM1.5G) offers 17.3 mA/cm² above the band gap of 1.89 eV, of which a film 500 nm thick on a mirror, with no reflection at its front, absorbs 9.7 by direct transitions. With only the radiative loss of a perfect absorber with that gap, a film's efficiency would be 14.0%.", "Spin–orbit coupling, which is left out, narrows the least direct gap by 0.60 eV, and may move the onsets by as much. The absorption at 589 nm could then be much stronger. A solar cell's efficiency could be far from this one."]}, "run_times": {"this_property": ["HSE06 single point with band energies (8 atoms, 49 k-points, bands at 4 k-points): 49 s on 16 vCPUs (Intel Xeon).", "r²SCAN+rVV10 single point with independent-particle optics (8 atoms, 100 k-points, 110 bands, k·p interpolation between the k-points): 62 s on 4 vCPUs (AMD EPYC).", "r²SCAN+rVV10 single point with independent-particle optics (8 atoms, 100 k-points, 1 k-point for the optics, 27 empty bands): 21 s on 4 vCPUs (AMD EPYC).", "Together these used 19 vCPU-minutes."]}}